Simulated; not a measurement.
{"what": "The least recoil energy that knocks H off a surface, as in sputtering and in the ion step of plasma atomic layer etching", "surface": "Si(111), with one H on each top Si atom, then modified (added HF: 4 in the cell, or 3.5 per nm²)", "kick": "It's given to the H atom, along the outward normal.", "series": "Other records change the material, its ending, the modifier, its coverage, the kicked atoms or the angle.", "method": "Born–Oppenheimer molecular dynamics in plane-wave PAW DFT, with r²SCAN in VASP, a cutoff of 400 eV and no dipole correction. It has a shifted 2×2 mesh, Gaussian smearing of 0.08 eV, whose free energy it follows, and the PAW files F, H and Si.", "search": "The kicked atoms are given one common velocity, and the rest start still, at 0 K. Velocity Verlet moves them on VASP's forces, with no thermostat and a time step that keeps each move under about 0.1 Å. As bonds stretch, the electrons are solved again from spin-polarised starts, and a lower state is taken. A trial near the threshold then goes back to about where that state became the lower. The energy that it still gains is added to the outward motion of the kicked atoms and their ligands. A trial ends once the leading atom has turned back, or has come clear, with whatever it carries, by 2.5 Å more than the covalent radii's sum and at least 4 Å, or by 0.8 Å less once it's over the whole slab and pulled by under 0.2 eV/Å. One that does neither in 1.6 ps or 700 steps, or that nears the slab's next image, counts as not leaving. One that is clear counts as leaving if it has energy to spare. That is its kinetic energy along the normal, less the binding that remains and the numerical drift of the total energy, of which a hot molecule, or one with atoms that weren't kicked, is charged only its rise's share. The binding comes from the slab and the fragment calculated apart, each neutral and as it stands. Kicks are tried until one that takes it off and one that doesn't lie within 6%. That assumes that a stronger kick never does less, which can fail where the atom runs into others or can take them with it. Where that seemed likely, a weaker kick was tried too.", "limits": "This is one site and one direction, and counts only the first flight. What leaves is taken to be neutral, and the electrons stay in their lowest state that was found. Their total spin is free to change, which a real flight may be too quick for, and would then cost more. There are no vibrations, which would spread the threshold, and no spin–orbit coupling, which would lower it for a heavy open-shell atom. It isn't the ion energy at which sputtering begins, since an ion passes on only part of its energy, and that has to be turned outwards.", "check_against_measurements": "Three thresholds in r²SCAN were checked against electron-beam damage. A threshold's largest part is the energy to free an atom, which was checked by 24 elements' cohesive energies, without zero-point or spin–orbit terms. In r²SCAN those are a mean of 0.36 eV (6%) off, and the differences between elements 0.51 eV (25%), of which 94% have the right sign. The three thresholds meet the marks that were set beforehand, but those differences miss theirs, of 20%, so a comparison between elemental solids is rough. Its bonds to other elements weren't checked.", "slab": "F₄H₂₂Si₅₄, over 115 Å². The slab was cut from the bulk crystal, with 3 bilayers and an H-capped back. The lowest bilayer and its H are held. The modified layer is the lowest, in r²SCAN+rVV10 in our DFT code, of those that learned potentials proposed after 6,977 trial structures. A plasma leaves a layer that is less ordered, and often thicker. Its lattice is r²SCAN+rVV10's, from our DFT code. Its free atoms were relaxed in r²SCAN in VASP, to a largest force of 0.02 eV/Å.", "threshold_in_r²SCAN": {"eV": 4.39, "between_eV": [4.276, 4.511], "found": "as the middle of those two kicks, to within 2.7%", "the_H_leaves_just_above_it_as": "H", "ratio_to_the_frozen_removal_energy": 1.14}, "the_kicked_atoms": {"about": "In r²SCAN, before the kick. Bonds are judged by distance, up to 1.25 times the covalent radii's sum, but none is counted between a compound's cations, and only one for an H on a non-metal. Bader's charges scatter by about 0.1 e between like atoms, and divide a bond between the host's own atoms unreliably.", "kicked_mass_Da": 1.0, "depth_of_the_H_under_the_highest_atom_Å": 0.0, "bonds_to_the_rest_Å": {"H–Si": [1.48]}, "Bader_charges_e": {"the_kicked_H": -0.62, "mean_of_the_atoms_that_hold_it": {"Si": 2.04}}, "the_slab's_gap_on_these_k_points_eV": 1.59}, "frozen_removal_energy": {"about": "The energy to take the kicked atoms far away with every atom frozen, theirs and the slab's, as single points on the r²SCAN structure. The slab and the free atoms are each neutral, and each the lowest that a few starting spins led to. The other methods start from r²SCAN's electronic states, and only rVV10 has long-range dispersion. Nothing relaxes, so it's more than a desorption energy.", "eV": {"r²SCAN": 3.86, "r²SCAN+rVV10": 3.87, "PBEsol": 3.86, "RPBE": 3.71, "HSE06": 3.84}, "the_methods": "agree that it costs energy", "spread_eV": 0.16, "spread_%_of_r²SCAN's": 4.1, "moments_in_r²SCAN_μB": {"free H": 1, "the slab that is left": 1.0}}, "trials_in_r²SCAN": [{"kick_eV": 4.276, "outcome": "the H turned back", "after_fs": 108, "steps_calculated": 96, "highest_rise_Å": 2.73, "gained_by_changes_of_spin_state_eV": 0.01, "drift_of_the_total_energy_%_of_the_kick": -0.1}, {"kick_eV": 4.511, "outcome": "H leaves", "after_fs": 20, "steps_calculated": 38, "highest_rise_Å": 2.8, "kinetic_energy_along_the_normal_eV": 0.24, "binding_that_remains_eV": 0.09, "spare_eV": 0.15, "gained_by_changes_of_spin_state_eV": 0.01, "drift_of_the_total_energy_%_of_the_kick": 0.1}, {"kick_eV": 5.704, "outcome": "H leaves", "after_fs": 12, "steps_calculated": 33, "highest_rise_Å": 2.77, "kinetic_energy_along_the_normal_eV": 1.59, "binding_that_remains_eV": 0.09, "spare_eV": 1.5, "gained_by_changes_of_spin_state_eV": 0.03, "drift_of_the_total_energy_%_of_the_kick": 0.1}], "the_slowest_flight_that_left": {"about": "In r²SCAN, after the kick of 4.511 eV. The rise, the kinetic energy and the pull are along the normal, for the centre of mass of the kicked atoms with any ligands that hung on them, less any that have broken away. Their moment is that within the PAW spheres, which hold only part of it.", "columns": ["fs", "rise_Å", "kinetic_energy_eV", "the_cell's_potential_energy_eV", "pull_back_eV_per_Å", "moment_μB"], "rows": [[1.87, 0.54, 3.86, 0.63, 2.2, 0.0], [4.01, 1.06, 2.49, 1.87, 2.77, 0.0], [6.72, 1.56, 1.23, 2.95, 1.88, 0.21], [10.25, 2.02, 0.63, 3.46, 0.89, 0.32], [16.19, 2.56, 0.31, 3.81, 0.35, 0.36]], "hardest_pull_eV_per_Å": 2.77, "at_a_rise_of_Å": 1.06, "as_H_comes_clear": {"angle_from_the_normal_deg": 48, "kinetic_energy_of_its_sideways_motion_eV": 0.29, "kinetic_energy_of_the_slab_eV": 0.07, "largest_move_of_an_atom_of_the_slab_Å": 0.22}}, "least_energy_of_a_particle_that_could_give_the_kick": {"about": "By the kinematics of one elastic head-on collision, from the r²SCAN threshold. They hold only for one direct hit from behind the atom, as by an electron that has crossed a thin foil, and aren't thresholds for a plasma's ions.", "an_ion_eV": {"He": 6.83, "Ne": 24.2, "Ar": 45.8, "Kr": 93.5, "Xe": 145.0}, "an_electron_keV": 2.02}, "tests_of_the_method": {"The frozen removal energy in r²SCAN on a Γ-centred 3×3 mesh": {"eV": 3.86, "difference_eV": 0.0, "difference_%": 0.0}}, "structure": {"about": "In Å, with atoms counted from 0.", "cell": [[11.531, 0.0, 0.0], [-5.766, 9.986, 0.0], [0.0, 0.0, 25.7]], "symbols": ["Si", "Si", "Si", "Si", "Si", "Si", "Si", "Si", "Si", "Si", "Si", "Si", "Si", "Si", "Si", "Si", "Si", "Si", "H", "H", "H", "H", "H", "H", "H", "H", "H", "Si", "Si", "Si", "Si", "Si", "Si", "Si", "Si", "Si", "Si", "Si", "Si", "Si", "Si", "Si", "Si", "Si", "Si", "Si", "Si", "Si", "Si", "Si", "Si", "Si", "Si", "Si", "Si", "Si", "Si", "Si", "Si", "Si", "Si", "Si", "Si", "F", "H", "H", "H", "H", "H", "H", "H", "H", "H", "F", "H", "F", "H", "F", "H", "H"], "positions": [[1.922, 7.767, 3.496], [5.766, 1.11, 3.496], [3.844, 4.438, 3.496], [5.766, 7.767, 3.496], [9.609, 1.11, 3.496], [7.687, 4.438, 3.496], [-1.922, 7.767, 3.496], [1.922, 1.11, 3.496], [0.0, 4.438, 3.496], [0.0, 6.658, 4.28], [3.844, 0.0, 4.28], [1.922, 3.329, 4.28], [3.844, 6.658, 4.28], [7.687, 0.0, 4.28], [5.766, 3.329, 4.28], [-3.844, 6.658, 4.28], [0.0, 0.0, 4.28], [-1.922, 3.329, 4.28], [1.922, 7.767, 2.0], [5.766, 1.11, 2.0], [3.844, 4.438, 2.0], [5.766, 7.767, 2.0], [9.609, 1.11, 2.0], [7.687, 4.438, 2.0], [-1.922, 7.767, 2.0], [1.922, 1.11, 2.0], [0.0, 4.438, 2.0], [3.85, 6.663, 6.636], [7.677, -0.006, 6.633], [5.754, 3.32, 6.633], [-3.84, 6.644, 6.614], [-5.77, 9.994, 6.626], [-1.919, 3.33, 6.635], [0.009, 6.659, 6.632], [3.843, 0.002, 6.632], [1.924, 3.337, 6.634], [1.933, 5.554, 7.43], [-0.012, 8.872, 7.436], [3.829, 2.214, 7.442], [5.775, 5.543, 7.405], [3.846, 8.887, 7.417], [7.683, 2.217, 7.407], [-1.917, 5.556, 7.41], [-3.85, 8.862, 7.361], [0.009, 2.223, 7.425], [5.828, 5.491, 9.747], [3.822, 8.967, 9.762], [7.668, 2.192, 9.754], [-1.902, 5.542, 9.755], [-3.913, 11.733, 13.108], [-0.012, 2.261, 9.777], [1.95, 5.574, 9.783], [-0.003, 8.87, 9.793], [3.834, 2.238, 9.807], [3.881, 4.472, 10.543], [1.952, 7.798, 10.537], [5.748, 1.102, 10.554], [7.727, 4.389, 10.503], [7.699, 4.452, 12.822], [9.593, 1.165, 10.541], [0.014, 4.465, 10.519], [-1.681, 7.594, 10.832], [1.883, 1.363, 10.79], [6.454, 3.699, 13.462], [-1.96, 1.156, 12.032], [3.906, 4.486, 12.032], [5.986, 6.862, 10.281], [-0.03, 4.469, 12.008], [5.074, 8.383, 10.297], [-1.159, 7.278, 12.191], [-3.854, 8.824, 8.849], [-3.944, 9.871, 10.701], [1.942, 7.8, 12.029], [-3.799, 13.3, 13.462], [-2.977, 8.285, 10.998], [8.991, 3.799, 13.474], [-5.183, 11.238, 13.689], [7.639, 5.95, 13.348], [-2.768, 11.047, 13.752], [5.783, 1.108, 12.045]], "held_atoms": [0, 1, 2, 3, 4, 5, 6, 7, 8, 9, 10, 11, 12, 13, 14, 15, 16, 17, 18, 19, 20, 21, 22, 23, 24, 25, 26], "kicked_atoms": [78], "direction_of_the_kick": [0, 0, 1], "moves_of_over_0.2_Å_by_the_end_of_the_trial_at_4.511_eV": {"H 76": [-0.11, 0.06, -0.18], "H 78": [-1.09, 0.59, 2.8]}}, "run_times": ["r²SCAN relaxation in VASP (80 atoms): 969 s on 32 vCPUs (Intel Xeon).", "single point in VASP (r²SCAN), 6 runs (79 to 80 atoms): 90 to 339 s each on 32 vCPUs (AMD EPYC, Intel Xeon).", "single points of a free atom or molecule in VASP, in several spin states (r²SCAN) (1 atoms): 19 s on 16 vCPUs (Intel Xeon).", "a leg of a r²SCAN trajectory in VASP, 4 runs (80 atoms): 2,260 to 4,714 s each on 32 vCPUs (AMD EPYC, Intel Xeon).", "single points in VASP (r²SCAN, r²SCAN+rVV10, PBEsol, RPBE), 2 runs (79 to 80 atoms): 156 to 214 s each on 32 vCPUs (Intel Xeon).", "single points of a free atom or molecule in VASP, in several spin states (r²SCAN, r²SCAN+rVV10, PBEsol, RPBE) (1 atoms): 44 s on 16 vCPUs (Intel Xeon).", "r²SCAN single point in VASP, with Bader's charges by critic2 (80 atoms): 95 s on 32 vCPUs (Intel Xeon).", "single points in VASP (r²SCAN, HSE06), 2 runs (79 to 80 atoms): 782 to 1,510 s each on 32 vCPUs (AMD EPYC).", "single points of a free atom or molecule in VASP, in several spin states (r²SCAN, HSE06) (1 atoms): 64 s on 16 vCPUs (AMD EPYC)."]}